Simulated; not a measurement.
{"formula": "FePt5", "space_group": "C2/m", "property": "magnetic moments under pressure", "method": {"name": "r²SCAN, from cells of slightly less and more volume with the shape and atoms relaxed, at 0 K", "program": "dft", "known_error": "In our tests of r²SCAN on three strongly magnetic metals, the net moment's fall with pressure was within 12% of the measured one in two of them, but three times too small in YFe₂, and in 29 crystals whose d ln m/d ln V was 1 or more, another meta-GGA found no magnetic order in half, and typically differed by a factor of two in the rest."}, "notes": ["The values leave out spin–orbit coupling.", "The remaining notes are on the crystal's structure and ground state.", "r²SCAN puts the magnetic metals Cr, Fe and Co too low in energy beside many of their compounds, so one that has been made can seem unstable, most of all where that element is among its competing phases.", "r²SCAN can give a metal moments that are too large, or that the real one lacks, and can choose the wrong order."], "structure": {"cell": {"a": 12.048, "b": 2.761, "c": 5.535, "beta": 103.59}, "sites": [["Fe", "2a", 0, 0, 0], ["Pt", "2c", 0, 0, 0.5], ["Pt", "4i", 0.3362, 0, 0.1647], ["Pt", "4i", 0.3401, 0, 0.675]], "relaxed_in": "r²SCAN", "starting_structure": "a calculated one from the Alexandria database"}, "values": {"log_moment_slope_with_log_volume": 0.38, "hydrostatic_bulk_modulus_GPa": 251}, "ground_state": {"method": "r²SCAN", "program": "dft", "energy_above_hull_meV_per_atom": 39, "magnetic_order": "ferromagnetic"}, "notes_on_the_results": {"notes": ["With 2% less and more volume (steps of 0.02 in ln V), and the shape and atoms relaxed, in the same magnetic order, the pressure changes by +5.29 and −4.75 GPa, which is a bulk modulus of 251 GPa. Each 1% of volume changes a by 0.35%, b by 0.33% and c by 0.33%, and the angles too.", "The integral of the spin density's size, which is 0.93 μB per atom, changes by −0.81% when squeezed and by +0.73% when stretched, so d ln m/d ln V is 0.38. The net moment changes by −0.037 and +0.033 μB per formula unit.", "The remaining notes are on the crystal's structure and ground state.", "The crystal lies 39 meV per atom above another structure of this formula, one from OQMD in space group Cmmm."]}, "run_times": {"this_property": ["r²SCAN relaxation in a fixed cell, 9 runs (6 atoms, 972 k-points, spin-polarised): from 19 s (1 step) to 31 s (3 steps) on 16 vCPUs (AMD EPYC), summing to 3.9 min."]}}